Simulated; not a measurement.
{"material": "amorphous SiO₂/largely crystalline HfO₂ with an oxide layer of 75% Th and 25% Mo", "family": "dipole layers between amorphous silica and largely crystalline hafnia", "design": {"dopant": "Mo", "codopant": "Th", "share": 75}, "added_cations_1e14_per_cm2": {"Mo": 1.81, "Th": 5.44}, "method": "Learned potentials made this structure. NEP89 quenched the two films, and PET-MAD relaxed them, and then, with every mass set to 25 u, melted the middle of the stack at 5000 K, held it at 3200 K for 4.5 ps, cooled it to 1400 K in 9 ps and then to 100 K, and relaxed it. r²SCAN at 500 eV (PAW, Γ point, dipole correction) then relaxed it for up to 12 steps, towards 0.12 eV/Å. Atoms tagged 0 stayed where the potentials put them, and those tagged 2 moved as one body. The undoped stacks' and crystalline oxides' values were calculated beforehand in the DFT code, with the same PAW files. A threshold shift is the vacuum step of a blank, which is the same stack with a layer of HfO₂, less this stack's.", "check_against_measurements": "This method missed its check: for six elements, differences between mean shifts were 0.32 V off, where 0.25 was allowed and predicting no change gives 0.44. That supports a large change's direction, and not its size. The other quantities are unchecked. No measured shift was compared for Mo. No measured shift was compared for Th.", "limits": "There is no silicon channel, gate metal or fixed charge, and the layer was put at the interface by hand. The potentials have no explicit long-range electrostatics. PET-MAD's energies favour large dipoles more than r²SCAN's do, so it probably exaggerates differences between layers. The slab's free faces can set its gap. The melt's height is fixed by an assumed volume for each oxide, which the added thickness mostly repeats.", "note": "This is one small glass. Its step scatters from glass to glass by 0.6 to 1.2 V, depending on the layer, so only the mean of many is a prediction. A state's shares are as the DFT code divides it among the atoms, and another division would give other shares.", "zero_of_the_shifts": "The blank only adds HfO₂ to HfO₂, which should shift nothing, yet its vacuum step lies 0.26 ± 0.05 V from that of the stack with no layer, for an unknown cause. So the zero of these shifts is unsure by about that much, and those from the blank were mostly more negative than the measured ones.", "threshold_shift_of_all_cells_V": {"mean": -0.302, "standard_error": 0.068, "cells": 125, "mean_from_the_stack_with_no_layer": -0.033}, "r2SCAN": {"vacuum_step_hafnia_less_silica_eV": -1.597, "slab_gap_eV": 2.758, "highest_filled_state_shares": {"Si": 0.0, "O": 0.93, "Hf": 0.05, "Th": 0.01, "Mo": 0.01}, "lowest_empty_state_shares": {"Si": 0.0, "O": 0.38, "Hf": 0.01, "Th": 0.03, "Mo": 0.58}, "threshold_shift_V": -0.425, "largest_force_left_eV_per_angstrom": 0.06, "dopants": {"Mo": {"effective_coordination_number": 4.09, "oxygen_bond_angstrom": 1.796, "share_of_its_oxygens_on_Si": 0.0, "share_of_its_oxygens_on_Hf": 0.12}, "Th": {"effective_coordination_number": 6.11, "oxygen_bond_angstrom": 2.36, "share_of_its_oxygens_on_Si": 0.41, "share_of_its_oxygens_on_Hf": 0.41}}, "Si_O_Si_bridges": 41, "oxygens_on_one_Si": 14, "O_O_bonds": 0}, "structure_from_the_learned_potentials": {"cell_angstrom": [10.5, 10.5, 30.0], "elements": "Si O O Si O O Si O O O O O O O O O O O Si Si O Si O O O O Si Si O O Si O O Si Si O Si O Si Si O O O O Si Si O O O O O O O Si Si O O O Si Si Si O O Si O O O Si O O O Si O Hf Hf O Hf O O O Hf O O Hf O O O O O O Hf Hf Hf O O O O Hf O Hf Hf O O Hf Hf O O Hf O Hf Hf O Hf O Hf O Hf O O O O O Hf O O Hf O O O Hf O O O O O O O O O O O Hf O Hf O O O O O O Th O Mo O Th Th O O Th O Mo Th O O O O Th O O O", "tags": "11011001011100100110111101100100010001010000011110010010001101101000101011122212211221222112121122221112122112222112111122112212112121122122111211111111111111111111111111", "positions_angstrom": [[2.912, 0.411, 14.424], [3.67, 6.776, 9.74], [6.627, 9.704, 5.397], [0.698, 6.434, 14.824], [9.556, 8.056, 12.85], [6.718, 4.893, 7.591], [4.509, 2.993, 8.304], [5.884, 2.929, 9.163], [7.6, 8.615, 7.689], [6.084, 8.837, 16.368], [4.53, 7.735, 11.885], [8.514, 1.007, 11.714], [5.556, 5.339, 5.254], [1.045, 4.351, 5.915], [4.08, 9.512, 9.769], [8.348, 3.036, 8.255], [1.243, 9.675, 5.528], [7.418, 4.875, 10.097], [7.386, 8.973, 9.285], [0.204, 8.68, 6.305], [3.199, 9.395, 13.83], [9.21, 2.478, 11.766], [2.08, 1.047, 13.121], [6.755, 9.513, 12.306], [4.457, 6.346, 7.374], [4.725, 6.639, 14.518], [4.649, 8.034, 10.281], [7.862, 9.688, 6.474], [9.864, 2.401, 6.218], [6.217, 7.932, 9.794], [4.021, 10.445, 8.414], [7.293, 3.114, 5.806], [2.915, 6.08, 5.281], [0.474, 2.152, 9.522], [3.371, 5.82, 8.436], [4.822, 3.277, 6.725], [7.117, 3.914, 8.835], [10.461, 0.674, 9.086], [1.555, 5.878, 6.17], [7.243, 4.848, 11.705], [3.652, 4.265, 8.854], [3.831, 10.454, 5.294], [1.917, 5.953, 7.752], [3.85, 1.557, 8.504], [6.113, 4.17, 6.253], [1.602, 2.366, 12.242], [9.776, 2.912, 10.314], [1.628, 6.594, 13.464], [5.957, 1.473, 12.009], [1.891, 1.73, 6.147], [5.171, 9.845, 7.432], [2.485, 3.669, 12.464], [8.015, 0.734, 6.963], [0.844, 2.901, 6.651], [8.62, 6.976, 13.603], [9.223, 9.119, 5.796], [2.683, 10.059, 7.578], [0.941, 3.118, 8.265], [10.411, 9.545, 9.385], [7.004, 0.364, 11.449], [2.395, 0.167, 6.092], [4.294, 4.122, 14.478], [6.882, 10.446, 9.853], [8.362, 2.306, 6.784], [0.838, 9.242, 10.695], [4.749, 7.971, 5.375], [0.517, 7.113, 5.913], [4.431, 6.442, 5.76], [8.937, 8.947, 9.814], [0.293, 8.938, 7.912], [9.894, 0.086, 14.167], [5.069, 9.499, 5.833], [1.87, 7.317, 17.827], [6.244, 5.576, 20.582], [0.905, 9.277, 20.603], [3.699, 9.141, 22.926], [4.816, 7.393, 23.215], [6.181, 0.39, 24.688], [4.715, 6.863, 17.285], [3.697, 5.647, 22.927], [4.814, 0.392, 23.213], [5.735, 4.547, 12.229], [7.183, 2.174, 18.88], [7.48, 9.136, 24.316], [3.699, 2.144, 22.925], [10.359, 7.541, 20.998], [8.949, 5.639, 22.927], [6.225, 2.136, 22.729], [8.624, 0.386, 24.738], [6.953, 0.272, 14.788], [1.388, 9.148, 16.925], [2.231, 9.14, 24.32], [1.597, 5.326, 17.926], [3.375, 3.894, 24.739], [3.124, 5.753, 19.426], [7.924, 4.539, 20.106], [8.624, 3.884, 24.737], [4.814, 3.895, 23.213], [8.629, 7.388, 24.744], [7.476, 2.135, 24.314], [6.126, 1.855, 20.574], [8.854, 1.604, 16.739], [0.321, 9.577, 18.597], [2.228, 2.142, 24.315], [3.757, 7.599, 18.807], [0.932, 3.892, 24.689], [8.95, 9.136, 22.926], [3.699, 0.054, 19.448], [7.679, 8.781, 18.658], [10.068, 7.388, 23.218], [10.064, 3.887, 23.214], [0.979, 9.131, 22.736], [7.479, 5.637, 24.316], [1.947, 3.485, 19.295], [6.588, 8.8, 20.573], [3.38, 7.394, 24.746], [0.742, 2.332, 20.465], [8.914, 9.435, 16.482], [9.912, 2.33, 19.028], [10.158, 0.402, 21.016], [6.227, 9.134, 22.732], [6.187, 7.388, 24.689], [9.53, 5.746, 20.476], [5.782, 4.833, 18.695], [6.182, 3.891, 24.687], [2.228, 5.643, 24.319], [4.895, 0.351, 21.134], [0.975, 2.136, 22.731], [1.179, 5.407, 15.967], [3.947, 3.866, 19.112], [6.226, 5.638, 22.731], [5.11, 7.262, 20.912], [0.977, 5.636, 22.733], [3.425, 4.332, 17.206], [2.756, 8.775, 20.259], [3.374, 0.394, 24.738], [8.948, 2.135, 22.923], [10.174, 5.36, 18.645], [0.937, 7.387, 24.694], [0.933, 0.392, 24.689], [2.024, 0.74, 20.233], [4.895, 5.26, 16.125], [7.707, 7.037, 20.632], [10.064, 0.386, 23.214], [5.204, 9.122, 19.192], [4.555, 1.904, 19.146], [7.851, 6.471, 17.134], [0.749, 8.015, 15.328], [6.496, 4.014, 16.094], [7.562, 7.667, 14.624], [5.516, 8.743, 13.935], [1.845, 0.162, 15.626], [8.602, 0.873, 15.072], [5.119, 3.804, 21.014], [5.862, 2.613, 13.9], [7.958, 3.966, 17.831], [8.28, 2.435, 14.369], [8.093, 3.562, 12.207], [0.901, 9.067, 12.906], [3.151, 9.541, 17.756], [7.62, 8.22, 16.892], [3.665, 5.541, 12.791], [7.797, 6.165, 12.449], [7.389, 0.202, 20.58], [9.655, 6.025, 14.444], [10.287, 4.012, 21.17], [8.869, 0.415, 18.781], [4.31, 1.138, 14.664], [0.034, 2.515, 12.7], [1.642, 1.967, 10.65]]}, "structure_after_r2SCAN": {"cell_angstrom": [10.5, 10.5, 30.0], "elements": "Si O O Si O O Si O O O O O O O O O O O Si Si O Si O O O O Si Si O O Si O O Si Si O Si O Si Si O O O O Si Si O O O O O O O Si Si O O O Si Si Si O O Si O O O Si O O O Si O Hf Hf O Hf O O O Hf O O Hf O O O O O O Hf Hf Hf O O O O Hf O Hf Hf O O Hf Hf O O Hf O Hf Hf O Hf O Hf O Hf O O O O O Hf O O Hf O O O Hf O O O O O O O O O O O Hf O Hf O O O O O O Th O Mo O Th Th O O Th O Mo Th O O O O Th O O O", "tags": "11011001011100100110111101100100010001010000011110010010001101101000101011122212211221222112121122221112122112222112111122112212112121122122111211111111111111111111111111", "positions_angstrom": [[3.015, 0.476, 14.346], [3.692, 6.772, 9.743], [6.627, 9.704, 5.397], [0.795, 6.45, 14.626], [9.698, 8.059, 12.637], [6.718, 4.893, 7.591], [4.509, 2.993, 8.304], [5.877, 2.95, 9.18], [7.6, 8.615, 7.689], [6.232, 8.873, 16.219], [4.558, 7.803, 11.848], [8.559, 1.105, 11.609], [5.556, 5.339, 5.254], [1.045, 4.351, 5.915], [4.086, 9.516, 9.763], [8.348, 3.036, 8.255], [1.243, 9.675, 5.528], [7.48, 4.918, 10.038], [7.405, 8.986, 9.274], [0.204, 8.68, 6.305], [3.32, 9.453, 13.784], [9.279, 2.56, 11.749], [2.219, 1.102, 13.024], [6.911, 9.53, 12.194], [4.457, 6.346, 7.374], [4.93, 6.679, 14.364], [4.673, 8.05, 10.248], [7.862, 9.688, 6.474], [9.864, 2.401, 6.218], [6.234, 7.939, 9.772], [4.021, 10.445, 8.414], [7.293, 3.114, 5.806], [2.915, 6.08, 5.281], [0.471, 2.156, 9.503], [3.371, 5.82, 8.436], [4.822, 3.277, 6.725], [7.117, 3.914, 8.835], [10.401, 0.708, 9.044], [1.555, 5.878, 6.17], [7.304, 4.916, 11.638], [3.652, 4.265, 8.854], [3.831, 10.454, 5.294], [1.917, 5.953, 7.752], [3.85, 1.557, 8.504], [6.113, 4.17, 6.253], [1.681, 2.395, 12.155], [9.84, 2.997, 10.298], [1.744, 6.637, 13.293], [6.0, 1.465, 11.94], [1.891, 1.73, 6.147], [5.171, 9.845, 7.432], [2.563, 3.709, 12.306], [8.015, 0.734, 6.963], [0.844, 2.901, 6.651], [8.748, 7.046, 13.432], [9.223, 9.119, 5.796], [2.683, 10.059, 7.578], [0.941, 3.118, 8.265], [10.406, 9.583, 9.351], [7.075, 0.405, 11.36], [2.395, 0.167, 6.092], [4.418, 4.169, 14.367], [6.903, 10.481, 9.772], [8.362, 2.306, 6.784], [0.916, 9.299, 10.583], [4.749, 7.971, 5.375], [0.517, 7.113, 5.913], [4.431, 6.442, 5.76], [8.951, 8.968, 9.806], [0.293, 8.938, 7.912], [10.011, 0.063, 13.935], [5.069, 9.499, 5.833], [2.007, 7.339, 17.63], [6.4, 5.624, 20.245], [1.078, 9.333, 20.315], [3.874, 9.198, 22.609], [4.992, 7.449, 22.898], [6.357, 0.446, 24.37], [4.841, 6.916, 17.084], [3.873, 5.703, 22.61], [4.99, 0.448, 22.895], [5.8, 4.568, 12.109], [7.37, 2.212, 18.591], [7.655, 9.192, 23.999], [3.874, 2.2, 22.608], [10.53, 7.589, 20.699], [9.125, 5.695, 22.61], [6.401, 2.192, 22.412], [8.8, 0.442, 24.42], [7.047, 0.32, 14.657], [1.502, 9.156, 16.719], [2.407, 9.196, 24.002], [1.767, 5.354, 17.686], [3.55, 3.95, 24.422], [3.301, 5.772, 19.199], [8.082, 4.595, 19.804], [8.799, 3.941, 24.419], [4.989, 3.951, 22.896], [8.804, 7.444, 24.426], [7.652, 2.192, 23.996], [6.293, 1.906, 20.262], [9.031, 1.669, 16.502], [0.433, 9.597, 18.352], [2.404, 2.198, 23.998], [3.9, 7.639, 18.601], [1.108, 3.949, 24.372], [9.126, 9.192, 22.609], [3.859, 0.117, 19.13], [7.87, 8.814, 18.412], [10.244, 7.444, 22.901], [10.24, 3.944, 22.896], [1.155, 9.187, 22.418], [7.655, 5.693, 23.999], [2.116, 3.526, 19.014], [6.747, 8.858, 20.262], [3.556, 7.451, 24.428], [0.901, 2.386, 20.158], [9.059, 9.538, 16.252], [10.084, 2.39, 18.728], [10.315, 0.458, 20.714], [6.403, 9.19, 22.414], [6.362, 7.444, 24.372], [9.68, 5.806, 20.189], [5.955, 4.839, 18.347], [6.358, 3.947, 24.37], [2.404, 5.699, 24.002], [5.052, 0.414, 20.826], [1.151, 2.192, 22.414], [1.305, 5.411, 15.737], [4.107, 3.896, 18.832], [6.402, 5.694, 22.414], [5.269, 7.312, 20.6], [1.152, 5.692, 22.416], [3.582, 4.39, 16.958], [2.934, 8.86, 20.02], [3.55, 0.45, 24.42], [9.124, 2.191, 22.606], [10.326, 5.399, 18.367], [1.113, 7.443, 24.377], [1.109, 0.448, 24.371], [2.176, 0.795, 19.909], [5.118, 5.314, 15.964], [7.858, 7.079, 20.342], [10.24, 0.443, 22.896], [5.362, 9.184, 18.9], [4.741, 1.95, 18.831], [7.963, 6.495, 16.909], [0.816, 8.016, 15.157], [6.706, 4.03, 15.808], [7.766, 7.788, 14.503], [5.627, 8.798, 13.816], [1.896, 0.232, 15.496], [8.739, 0.845, 14.877], [5.286, 3.858, 20.706], [5.989, 2.642, 13.819], [8.192, 3.99, 17.539], [8.433, 2.405, 14.166], [8.183, 3.672, 12.18], [1.042, 9.103, 12.774], [3.288, 9.56, 17.492], [7.789, 8.254, 16.636], [3.76, 5.558, 12.695], [7.799, 6.263, 12.365], [7.548, 0.255, 20.293], [9.756, 6.033, 14.238], [10.445, 4.062, 20.865], [9.021, 0.47, 18.509], [4.407, 1.194, 14.63], [0.128, 2.562, 12.656], [1.663, 1.915, 10.59]]}, "run_times": ["melt and quench of 2 cells with the learned potential PET-MAD, 64 runs (170 atoms): 2,316 to 6,025 s each on 4 vCPUs (AMD EPYC, Intel Xeon).", "r²SCAN relaxation, 127 runs (170 atoms): 137 to 1,621 s each on 16 vCPUs (AMD EPYC, Intel Xeon).", "HSE06 single point, 4 runs (170 atoms): 528 to 2,302 s each on 16 vCPUs (AMD EPYC, Intel Xeon)."]}